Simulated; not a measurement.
{"formula": "Sr4CaRu3O12", "space_group": "Im-3m", "property": "altermagnetism and spin splitting", "method": {"name": "r²SCAN", "program": "dft", "known_error": "Its classing of a given order agreed with a second analysis for all 137 antiferromagnets in our tests, so it is as sure as the calculated order and structure."}, "notes": ["These values belong to the calculated collinear order, which may well not be the real one, and another order would have others.", "The remaining notes are on the crystal's structure and ground state.", "Without a U, r²SCAN can turn an insulating oxide or halide with moments into a metal.", "r²SCAN can give a metal moments that are too large, or that the real one lacks, and can choose the wrong order."], "caution": "The crystal's structure or ground state is in some doubt; see the notes after the results.", "values": {"is_altermagnet": false, "largest_spin_moment_within_a_sphere_μB": 1.39}, "structure": {"cell": {"a": 8.04}, "sites": [["Sr", "8c", 0.25, 0.25, 0.25], ["Ca", "2a", 0, 0, 0], ["Ru", "6b", 0, 0.5, 0.5], ["O", "12d", 0.25, 0, 0.5], ["O", "12e", 0.267, 0, 0]], "relaxed_in": "r²SCAN", "starting_structure": "a calculated one from the Alexandria database"}, "ground_state": {"method": "r²SCAN", "program": "dft", "energy_above_hull_meV_per_atom": 82, "magnetic_order": "antiferromagnetic", "kind_of_order_is_decided_in_this_method": false}, "notes_on_the_results": {"notes": ["In the calculated order, spins are opposed in 1/3 of the Ru–Ru pairs at 4.02 Å and in 2/3 at 5.69 Å. The real crystal's pattern can be another.", "It isn't an altermagnet, since a translation takes one spin's atoms to the other's, which makes the two spins' bands the same at every k-point. None of the orders that were searched is one.", "The remaining notes are on the crystal's structure and ground state.", "The magnetic order is undecided, since the lowest states are too close to rank with confidence.", "In its magnetic order, a distortion strains the crystal by up to 0.8% and shifts atoms by up to 0.03 Å, which is averaged out in the structure that is given.", "The ground state leaves out spin–orbit coupling, which is strong on Ru, and can change or remove the moments, and with them the order and any gap."]}}